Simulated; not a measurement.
{"formula": "C12H10Br4Hg2N4", "space_group": "P-1", "property": "band gap under pressure", "method": {"name": "r²SCAN+rVV10, from cells of slightly less and more volume with the shape and atoms relaxed, at 0 K", "program": "dft", "known_error": "In our tests of r²SCAN on nine mostly stiff crystals without moments, the gap's dE/d ln V was on average 1.0 eV from the measured one and its dE/dP 7 meV per GPa, though a soft crystal's error per GPa can be many times that."}, "notes": ["Its molecules, chains or layers are only weakly bound to one another, so the modulus, and any slope per GPa, is rough.", "The slopes leave out spin–orbit coupling, which can change them.", "The remaining notes are on the crystal's structure and ground state.", "The gap in r²SCAN+rVV10 is typically 20 to 30% too narrow, by our tests."], "caution": "Some of these results are doubtful; see the notes after them.", "values": {"gap_slope_with_pressure_meV_per_GPa": -97.1, "gap_slope_with_log_volume_eV": 1.07, "least_direct_gap_slope_with_log_volume_eV": 0.7, "hydrostatic_bulk_modulus_GPa": 11.0}, "structure": {"cell": {"a": 4.033, "b": 9.188, "c": 11.744, "alpha": 87.91, "beta": 88.44, "gamma": 87.64}, "sites": [["Hg", "2i", 0.1071, 0.1309, 0.217], ["C", "2i", -0.0017, 0.8317, 0.3554], ["C", "2i", 0.026, 0.6842, 0.3873], ["C", "2i", 0.1976, 0.589, 0.3161], ["C", "2i", 0.3023, 0.7929, 0.1884], ["C", "2i", 0.3391, 0.6445, 0.2153], ["C", "2i", 0.453, 0.8484, 0.0828], ["N", "2i", 0.1302, 0.8843, 0.2581], ["N", "2i", 0.423, 0.9838, 0.0518], ["H", "2i", 0.0894, 0.3515, 0.5327], ["H", "2i", 0.1357, 0.0908, 0.5911], ["H", "2i", 0.2238, 0.4732, 0.337], ["H", "2i", 0.4055, 0.2294, 0.9691], ["H", "2i", 0.4757, 0.5738, 0.1571], ["Br", "2i", 0.0672, 0.6488, 0.904], ["Br", "2i", 0.4505, 0.8206, 0.6199]], "relaxed_in": "r²SCAN+rVV10", "starting_structure": "a measured one from the Crystallography Open Database"}, "ground_state": {"method": "r²SCAN+rVV10", "program": "dft", "energy_above_hull_meV_per_atom": 279, "band_gap_eV": 1.93, "band_gap_with_spin_orbit_eV": 1.89, "magnetic_order": "none"}, "notes_on_the_results": {"notes": ["With 2% less and more volume (steps of 0.02 in ln V), and the shape and atoms relaxed, the pressure changes by +0.24 and −0.20 GPa, which is a bulk modulus of 11.0 GPa. Each 1% of volume changes a by 0.49%, b by 0.40% and c by 0.12%, and the angles too.", "The r²SCAN+rVV10 gap changes by −20 meV when squeezed and by +23 meV when stretched, so dE/d ln V is 1.07 eV and dE/dP is −97.1 meV per GPa.", "The least direct gap changes by −13 meV when squeezed and by +16 meV when stretched, so its dE/d ln V is 0.70 eV and its dE/dP is −64.1 meV per GPa.", "A slope of under 1 eV in the volume is within the method's error, so even its sign is unsure."]}, "run_times": {"this_property": ["r²SCAN+rVV10 relaxation in a fixed cell, 11 runs (32 atoms, 96 k-points): from 23 s (1 step) to 69 s (9 steps) on 16 vCPUs (AMD EPYC), summing to 8.9 min.", "r²SCAN+rVV10 single point with band energies, 3 runs (32 atoms, 20 k-points, bands at 45 k-points): 9 to 11 s each on 16 vCPUs (AMD EPYC), summing to 30 s.", "Together these used 2.5 vCPU-hours."]}}